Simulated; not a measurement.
{"formula": "Rb2Zn3RuF12", "space_group": "R-3m", "property": "effective masses", "method": {"name": "r²SCAN without spin–orbit coupling or phonons, as the bare bands' conductivity masses, averaged over each edge's carriers at 300 K", "program": "The DFT code and BoltzTraP2 26.3.1"}, "notes": ["A carrier's mass is the harmonic mean over directions.", "The distance to the next band is the least at one k-point, among the states within 0.1 eV of the edge.", "A density-of-states mass is that of one band with both spins which would hold as many carriers.", "The moments are held in their order, which a real crystal may have lost at 300 K. Another order, even of nearly the same energy, can halve or double a heavy mass.", "Values are capped at 50 mₑ. A heavier mass is only rough, and the interpolation's noise can make it far too light.", "Coordinates of k are in the reciprocal axes of the conventional cell.", "The remaining notes are on the crystal's structure and ground state.", "r²SCAN can choose the wrong magnetic order, or give one to a crystal that really has none."], "caution": "Some of these results are doubtful; see the notes after them.", "values": {"electron_mass_mₑ": 34, "electron_masses_by_direction_mₑ": {"in the ab plane": "over 50", "along c": 18}, "electron_density_of_states_mass_mₑ": 19, "effective_density_of_conduction_states_at_300_K_per_cm3": 2.1e+21, "conduction_bottom_at": "zone-boundary point k = (0, 0.5, 1)", "distance_to_the_next_conduction_band_of_its_spin_eV": 0.0, "distance_to_the_conduction_bottom_of_the_other_spin_eV": 1.85, "hole_mass_mₑ": "over 50", "hole_masses_by_direction_mₑ": {"in the ab plane": "over 50", "along c": 34}, "hole_density_of_states_mass_mₑ": 18, "effective_density_of_valence_states_at_300_K_per_cm3": 1.9e+21, "valence_top_at": "zone-boundary point k = (0.5, 0, 0.5)", "distance_to_the_next_valence_band_of_its_spin_eV": 0.33, "distance_to_the_valence_top_of_the_other_spin_eV": 0.41}, "structure": {"cell": {"a": 7.264, "c": 18.685}, "sites": [["Rb", "6c", 0, 0, 0.3988], ["Zn", "9d", 0.5, 0, 0.5], ["Ru", "3a", 0, 0, 0], ["F", "18h", 0.1297, 0.8703, 0.9453], ["F", "18h", 0.133, 0.867, 0.189]], "relaxed_in": "r²SCAN", "starting_structure": "a calculated one from the Alexandria database"}, "ground_state": {"method": "r²SCAN", "program": "dft", "energy_above_hull_meV_per_atom": 52, "magnetic_order": "ferromagnetic", "kind_of_order_is_decided_in_this_method": false}, "notes_on_the_results": {"notes": ["Electrons, whose edge lies at the zone-boundary point k = (0, 0.5, 1): 60 mₑ in the ab plane and 17.8 along c, with a harmonic mean of 33.6. Their density-of-states mass, that of one band with both spins which would hold as many carriers as all their valleys do, is 18.9 mₑ. At the edge's own wavevector, the next band of its spin lies 0.03 eV higher. Among the states within 0.1 eV of the edge, that vertical distance falls to zero. The other spin's edge lies about 1.85 eV higher.", "Holes, whose edge lies at the zone-boundary point k = (0.5, 0, 0.5): 67 mₑ in the ab plane and 34.4 along c, with a harmonic mean of 51. Their density-of-states mass, that of one band with both spins which would hold as many carriers as all their valleys do, is 18.0 mₑ. At the edge's own wavevector, the next band of its spin lies 1.03 eV lower. Among the states within 0.1 eV of the edge, that vertical distance falls to about 0.33 eV. The other spin's edge lies about 0.41 eV lower.", "The gap of these bands, 0.79 eV, is well under HSE06's, 2.61, so their edges may be other states than the real ones, or have other shapes.", "The remaining notes are on the crystal's structure and ground state.", "The magnetic order is undecided, since the lowest states are too close to rank with confidence. The spins lie 7.3 Å or more apart and hardly couple, so they would be paramagnetic at all but the lowest temperatures.", "Without a U, the gap in r²SCAN of a compound with moments on an open d shell can be several times too narrow.", "The ground state leaves out spin–orbit coupling, which is strong on Ru, and can change or remove the moments, and with them the order and any gap."], "on_the_method": {"known_error": "We have no test on magnets or on bands as narrow as its electrons' and holes', whose masses depend strongly on the functional, and whose real carriers often hop as small polarons."}}, "run_times": {"this_property": ["r²SCAN single point with band energies, 5 runs (18 atoms, 150 k-points, spin-polarised): from 5 s (bands at 2 k-points) to 1.7 min (bands at 320 k-points) on 16 vCPUs, summing to 3.7 min.", "BoltzTraP2, band interpolation and Boltzmann transport (18 atoms, 5 bands, 47 irreducible k-points): 3 s on 4 vCPUs (Intel Xeon).", "Together these used 59 vCPU-minutes."]}}